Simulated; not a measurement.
{"material": "amorphous Si₆₇P₂₈K₅ oxide", "family": "silicate glasses and oxynitrides", "design": {"base": "Si", "second": "P", "second_percent": 28, "third": "K", "third_percent": 5, "fourth": null, "fourth_percent": 0, "nitrogen": 0}, "nominal_atomic_percent": {"K": 1.63, "O": 67.37, "P": 9.14, "Si": 21.86}, "method": "One cell of this glass, which learned potentials quenched from the melt and DFT then relaxed. One cell's values scatter about the glass's. Springs kept the hot anions from pairing. So fast a quench leaves more disorder than a real glass has, and the composition may really crystallise or unmix. VASP then calculated the cells in r²SCAN+rVV10 at one k-point, without spin. A cell counts as relaxed if no force is over 0.15 eV/Å. A learned potential proposes how the ions follow a strain or a field, and directions in which it slides are pinned. That can leave one cell's modulus a fifth too high. The moduli are Voigt's averages, an upper bound. Neighbours are counted within 1.32 times the cation's usual distance to its three nearest anions, and their means are over the cations. The mean bond length averages each kind of bond's median. The formation energy is from the elements' crystals and molecules, whose runs had their own cutoff and k-meshes, with no correction. The electrons' responses are plain r²SCAN's. The spectrum is of independent electrons on a finer mesh, with the empty bands raised by HSE06's shift. Tauc's line is fitted where α is 30,000 to 200,000 per cm, and no gap is given where it ends well below the cells' lowest transitions. The index is at 633 nm, from ε∞ in a finite field, with that spectrum's dispersion.", "check_against_measurements": {"summary": "Against measurements on dense films and bulk glasses of oxides and oxynitrides, this method's mean error, and its root-mean-square error in a change, were: density 1% low and 5% (45 cases); Young's modulus 18% low and 21% (29 cases); index 1% high and 3% (34 cases); dielectric constant κ 3% low and 37% (76 cases); Tauc gap 13% low and 23% (31 cases, and 1 with no value). Over amorphous materials of all sorts, they were 1% high and 2% for 50 bond lengths, and 1% high and 13% for 53 coordination numbers. No formation energy or thermal conductivity was compared.", "properties": {"density": {"bar": "met", "least_change_taken_as_resolved": "12%"}, "Young's modulus": {"bar": "missed, with an error in a change of 21% (23% among films), against a bar of 11% and 64% for predicting no change", "least_change_taken_as_resolved": "26%"}, "refractive index": {"bar": "missed, with an error in a change of 4.1% among films, against a bar of 3.5% and 19% for predicting no change", "least_change_taken_as_resolved": "7%"}, "dielectric constant κ": {"bar": "missed, with an error in a change of 37% (45% among films), against a bar of 15% and 90% for predicting no change", "least_change_taken_as_resolved": "57%"}, "Tauc gap": {"bar": "missed, with an error in a change of 23%, against a bar of 9% and 39% for predicting no change", "least_change_taken_as_resolved": "26%"}, "mean bond length": {"bar": "missed, with an error in a change of 2.7% among films, against a bar of 2% and 22% for predicting no change", "least_change_taken_as_resolved": "4%"}, "mean coordination number": {"bar": "missed, with an error in a change of 13% (15% among films), against a bar of 10% and 69% for predicting no change", "least_change_taken_as_resolved": "17%"}}}, "atoms_in_the_cell": {"K": 2, "O": 70, "P": 10, "Si": 22}, "density_g_per_cm3": 2.342, "youngs_modulus_gpa": 54.219, "mean_coordination": 4.147, "mean_bond_length_angstrom": 1.709, "formation_energy_ev_per_atom": -2.718, "static_dielectric_constant": 4.347, "refractive_index": 1.483, "tauc_gap_ev": 7.569, "bulk_modulus_gpa": 35.464, "shear_modulus_gpa": 21.771, "electronic_dielectric_constant": 2.176, "hse06_gap_between_levels_at_gamma_ev": 5.266, "failures": [], "structure_from_the_learned_potential": {"cubic_cell_side_angstrom": 11.459, "positions_angstrom": {"K": [[6.321, 5.412, 8.299], [4.39, 10.782, 7.529]], "O": [[8.52, 2.706, 5.139], [7.578, 8.584, 3.234], [8.755, 0.582, 9.152], [10.502, 4.664, 1.537], [5.779, 10.11, 4.503], [3.435, 9.633, 0.779], [10.283, 4.059, 6.657], [5.576, 3.0, 8.861], [5.963, 0.454, 9.265], [1.566, 8.735, 11.009], [6.794, 6.494, 1.746], [9.228, 6.594, 2.657], [1.576, 6.28, 7.07], [1.959, 1.426, 2.898], [8.231, 5.468, 6.359], [3.508, 4.108, 11.152], [1.643, 2.852, 9.73], [5.762, 7.405, 4.686], [3.342, 7.078, 0.27], [1.709, 5.385, 9.449], [1.655, 8.941, 6.869], [3.806, 5.604, 8.11], [5.897, 2.974, 5.435], [5.85, 4.169, 0.775], [10.665, 8.093, 9.569], [8.905, 4.666, 8.712], [8.302, 8.459, 0.767], [7.921, 11.095, 0.086], [1.97, 3.882, 7.473], [5.499, 11.102, 2.04], [5.029, 8.627, 2.525], [0.575, 11.244, 6.508], [0.123, 1.718, 1.318], [7.243, 2.142, 10.586], [7.825, 9.286, 9.785], [9.406, 2.191, 2.543], [3.418, 6.504, 3.568], [3.541, 7.627, 5.919], [0.637, 10.144, 9.002], [0.327, 2.016, 7.834], [10.73, 8.979, 2.339], [7.831, 10.224, 7.48], [7.178, 1.138, 6.766], [8.001, 4.31, 2.372], [2.804, 1.49, 7.881], [9.96, 11.332, 1.859], [1.937, 8.183, 2.073], [5.61, 4.603, 3.318], [3.521, 3.229, 4.29], [9.672, 0.605, 6.845], [0.913, 10.867, 1.864], [1.069, 4.39, 0.368], [4.091, 2.579, 1.885], [11.091, 2.112, 5.273], [2.348, 0.935, 0.396], [1.095, 5.727, 2.49], [5.92, 9.381, 0.109], [0.041, 6.728, 0.385], [5.978, 8.616, 8.121], [10.887, 10.05, 11.425], [9.571, 1.563, 0.024], [4.583, 5.236, 5.572], [10.565, 9.036, 7.161], [4.227, 0.774, 3.946], [8.39, 7.864, 7.98], [1.258, 7.406, 4.626], [10.145, 4.45, 4.063], [4.888, 1.896, 11.027], [10.359, 6.354, 7.515], [6.853, 0.97, 4.077]], "P": [[7.375, 8.993, 8.328], [5.863, 1.87, 9.763], [10.033, 1.426, 1.49], [1.77, 2.464, 8.221], [10.966, 10.157, 1.537], [2.383, 5.336, 8.022], [9.284, 5.112, 7.352], [2.606, 8.285, 0.633], [1.443, 0.88, 1.525], [0.281, 5.506, 1.137]], "Si": [[11.152, 1.15, 6.577], [9.419, 4.974, 2.728], [2.042, 4.214, 10.562], [5.627, 0.027, 3.63], [7.142, 1.957, 5.358], [8.289, 0.334, 7.626], [7.499, 9.552, 11.339], [6.068, 8.68, 3.775], [3.461, 2.014, 3.238], [4.589, 3.194, 0.478], [8.036, 7.522, 2.083], [6.542, 4.907, 2.033], [0.463, 9.893, 7.389], [0.203, 9.175, 10.247], [4.965, 9.722, 1.343], [10.024, 7.807, 8.086], [4.352, 6.677, 4.906], [1.914, 6.967, 3.184], [1.95, 7.567, 6.1], [9.985, 3.349, 5.225], [4.935, 3.974, 4.645], [8.29, 0.936, 10.647]]}}, "structure_relaxed_by_dft": {"cubic_cell_side_angstrom": 11.465, "positions_angstrom": {"K": [[6.331, 5.405, 8.289], [4.379, 10.82, 7.555]], "O": [[8.528, 2.709, 5.153], [7.58, 8.588, 3.22], [8.768, 0.578, 9.167], [10.504, 4.665, 1.531], [5.792, 10.106, 4.51], [3.435, 9.641, 0.78], [10.292, 4.068, 6.663], [5.606, 2.99, 8.867], [5.98, 0.452, 9.285], [1.555, 8.752, 11.032], [6.787, 6.497, 1.757], [9.234, 6.593, 2.654], [1.588, 6.286, 7.078], [1.97, 1.408, 2.897], [8.253, 5.478, 6.35], [3.494, 4.096, 11.181], [1.651, 2.857, 9.721], [5.767, 7.393, 4.68], [3.338, 7.094, 0.248], [1.725, 5.392, 9.451], [1.641, 8.935, 6.869], [3.814, 5.605, 8.106], [5.902, 2.976, 5.445], [5.845, 4.166, 0.785], [10.667, 8.102, 9.575], [8.924, 4.696, 8.709], [8.31, 8.45, 0.753], [7.937, 11.089, 0.094], [1.97, 3.893, 7.479], [5.505, 11.104, 2.051], [5.022, 8.629, 2.534], [0.583, 11.252, 6.504], [0.108, 1.728, 1.375], [7.252, 2.131, 10.609], [7.812, 9.297, 9.784], [9.368, 2.182, 2.537], [3.417, 6.497, 3.559], [3.538, 7.639, 5.905], [0.636, 10.156, 9.005], [0.339, 2.022, 7.828], [10.747, 8.987, 2.336], [7.851, 10.234, 7.497], [7.191, 1.14, 6.777], [7.999, 4.314, 2.374], [2.812, 1.51, 7.866], [9.972, 11.335, 1.869], [1.945, 8.183, 2.066], [5.61, 4.599, 3.329], [3.518, 3.22, 4.296], [9.691, 0.612, 6.866], [0.912, 10.88, 1.846], [1.054, 4.397, 0.356], [4.105, 2.551, 1.891], [11.1, 2.116, 5.269], [2.312, 0.971, 0.381], [1.09, 5.727, 2.476], [5.924, 9.381, 0.12], [0.029, 6.731, 0.382], [5.983, 8.637, 8.105], [10.881, 10.06, 11.432], [9.596, 1.545, 0.032], [4.568, 5.236, 5.576], [10.559, 9.058, 7.17], [4.231, 0.758, 3.961], [8.391, 7.877, 7.991], [1.255, 7.404, 4.617], [10.151, 4.444, 4.056], [4.898, 1.898, 11.027], [10.369, 6.373, 7.503], [6.855, 0.974, 4.088]], "P": [[7.377, 9.005, 8.327], [5.879, 1.868, 9.777], [10.028, 1.421, 1.506], [1.777, 2.474, 8.215], [10.972, 10.164, 1.536], [2.392, 5.341, 8.025], [9.302, 5.131, 7.347], [2.608, 8.296, 0.629], [1.432, 0.889, 1.527], [0.272, 5.508, 1.127]], "Si": [[11.166, 1.153, 6.574], [9.42, 4.971, 2.724], [2.038, 4.215, 10.566], [5.637, 0.019, 3.642], [7.148, 1.96, 5.368], [8.303, 0.337, 7.637], [7.501, 9.549, 11.342], [6.073, 8.675, 3.778], [3.47, 1.999, 3.248], [4.588, 3.186, 0.485], [8.042, 7.519, 2.075], [6.536, 4.909, 2.041], [0.46, 9.903, 7.39], [0.199, 9.186, 10.256], [4.963, 9.726, 1.351], [10.026, 7.819, 8.088], [4.349, 6.676, 4.901], [1.912, 6.964, 3.173], [1.947, 7.568, 6.093], [9.992, 3.354, 5.23], [4.932, 3.972, 4.656], [8.306, 0.928, 10.666]]}}, "run_times": ["melt and quench on the learned potential PET-MAD-S 1.6 (with VASP's single points, to correct its pressure), 6 runs (96 to 104 atoms): 4,687 to 5,685 s each on 4 vCPUs (AMD EPYC).", "r²SCAN+rVV10 relaxation in VASP, 6 runs (96 to 104 atoms): 238 to 661 s each on 16 vCPUs (AMD EPYC, Intel Xeon).", "r²SCAN response to a field in VASP, 4 runs (96 to 104 atoms): 1,009 to 2,187 s each on 16 vCPUs (AMD EPYC, Intel Xeon).", "r²SCAN response to a field in VASP (again, by damped steps, as the Born charges had missed their sum rule), 2 runs (96 to 99 atoms): 2,075 to 3,168 s each on 16 vCPUs (AMD EPYC).", "r²SCAN+rVV10 force constants in VASP, 4 runs (96 to 104 atoms): 474 to 941 s each on 16 vCPUs (AMD EPYC, Intel Xeon).", "r²SCAN+rVV10 elastic constants in VASP, 6 runs (96 to 104 atoms): 637 to 1,464 s each on 16 vCPUs (AMD EPYC, Intel Xeon).", "HSE06 levels in VASP, 4 runs (96 to 104 atoms): 86 to 222 s each on 16 vCPUs (AMD EPYC).", "r²SCAN optical spectrum in VASP, 4 runs (96 to 104 atoms): 399 to 569 s each on 16 vCPUs (AMD EPYC, Intel Xeon)."]}